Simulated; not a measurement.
{"formula": "SrLa3NiCoO8", "space_group": "Pm", "property": "piezoelectric response", "method": {"name": "r²SCAN+U (U = 2.4 eV on Ni and 2.3 eV on Co), from the Berry phases and stresses of strained cells, the Born charges and the vibrations at Γ, at 0 K", "program": "dft", "known_error": "In our tests of r²SCAN on three crystals like wurtzite, d₃₃ was 2 to 20% from the measured one, and a soft crystal's coefficients, or those whose electrons' and atoms' parts largely cancel, can be much further off; none of those tests was on a magnet."}, "notes": ["The remaining notes are on the crystal's structure and ground state.", "In our tests on oxides, the gap in r²SCAN with a U missed measured ones by 0.5 eV on average, and was about as often too wide as too narrow.", "r²SCAN+U can choose the wrong magnetic order, or give one to a crystal that really has none.", "With a U, an order of the d orbitals can distort a crystal far more than it really does."], "caution": "Some of these results are doubtful; see the notes after them.", "structure": {"cell": {"a": 5.394, "b": 5.398, "c": 6.941, "beta": 112.86}, "sites": [["Sr", "1a", 0, 0, 0], ["La", "1a", 0.2801, 0, 0.5612], ["La", "1b", 0.5093, 0.5, 0.0075], ["La", "1b", 0.7798, 0.5, 0.5658], ["Ni", "1a", 0.6381, 0, 0.2787], ["Co", "1b", 0.1374, 0.5, 0.2766], ["O", "1a", 0.4677, 0, 0.9359], ["O", "1a", 0.8035, 0, 0.6129], ["O", "1b", 0.3229, 0.5, 0.6452], ["O", "1b", 0.9531, 0.5, 0.9286], ["O", "2c", 0.3893, 0.2593, 0.2878], ["O", "2c", 0.8997, 0.2577, 0.2916]], "relaxed_in": "r²SCAN+U (U = 2.4 eV on Ni and 2.3 eV on Co)", "starting_structure": "a calculated one from the Materials Project"}, "values": {"largest_longitudinal_e_C_per_m2": null, "largest_longitudinal_d_pC_per_N": null, "largest_shear_d_pC_per_N": null, "size_of_hydrostatic_d_pC_per_N": null, "largest_longitudinal_g_mV_m_per_N": null, "largest_thickness_coupling_k2_percent": null, "largest_shear_thickness_coupling_k2_percent": null, "largest_clamped_film_e31f_C_per_m2": null, "largest_harvesting_figure_GPa": null, "e_C_per_m2": null, "d_pC_per_N": null}, "ground_state": {"method": "r²SCAN+U", "program": "dft", "energy_above_hull_meV_per_atom": 0, "magnetic_order": "antiferromagnetic"}, "notes_on_the_results": {"notes": ["No reliable coefficients were found. A vibration at Γ is imaginary, at 47i cm⁻¹, so in r²SCAN+U the crystal would distort, unless zero-point motion or heat holds it. The response to a strain is given only at a minimum. That vibration's kinetic energy is 72% O and 27% La. Moving the atoms along the vibration at 47i cm⁻¹ would lower the space group to P1.", "The remaining notes are on the crystal's structure and ground state.", "The crystal's relaxation began in space group Amm2 with 14 atoms in the primitive cell, and didn't keep that symmetry."]}, "run_times": {"this_property": ["r²SCAN+U finite-difference Γ-point phonons with their ground state (28 atoms, 60 k-points, spin-polarised): 19 min on 16 vCPUs (AMD EPYC).", "r²SCAN+U single point with Berry-phase polarisation, 53 runs (28 atoms, 147 k-points, spin-polarised): 46 s to 7.8 min each on 16 vCPUs, summing to 3.3 h.", "HSE06 single point (28 atoms, 24 k-points, spin-polarised): 39 min on 16 vCPUs (Intel Xeon).", "HSE06 DFPT permittivity and Born charges with their ground state (28 atoms, 24 k-points, further k-points of its own for the field's response, spin-polarised): 48 min on 32 vCPUs (Intel Xeon).", "Together these used 95 vCPU-hours."]}}